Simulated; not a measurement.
{"formula": "MgNb2O6", "space_group": "Pbcn", "property": "Raman spectrum", "method": {"name": "harmonic modes at Γ, from force constants, Born charges and Raman tensors by perturbation theory in r²SCAN, with Placzek's formula for a powder's areas at 532 nm and 300 K, off resonance", "program": "The DFT code, with our own scripts for the modes, their symmetries and their areas", "known_error": "In our tests on 40 insulators, half of 110 measured Raman lines were met within 1.4%, and nine in ten within 7%; the line of largest area was the one that is measured strongest in 8 of 10 crystals (whose spectra we took from memory), and no efficiency was set against a measured one."}, "notes": ["Strongest means of largest area. Widths aren't calculated, and a narrow line may stand taller.", "Only a few kinds of bond are examined in naming a mode's motion, so it may also stretch others.", "The remaining notes are on the crystal's structure and ground state.", "In a wide-gap oxide of Ti, V, Nb, Ta, Mo or W, the gap in r²SCAN is typically 0 to 15% below the measured edge of absorption, by our tests."], "caution": "Some of these results are doubtful; see the notes after them.", "values": {"lines_allowed_by_symmetry": 54, "strongest_line_cm-1": 904, "strongest_line_percent_of_area": 24, "strongest_line_efficiency_1e-9_per_cm_per_sr": 370, "total_efficiency_1e-9_per_cm_per_sr": 1600, "lines": [{"frequency_cm-1": 75, "symmetry": "B3g", "area_percent_of_strongest": 2, "kinetic_energy_and_motion": "Nb 75%, O 24%"}, {"frequency_cm-1": 82, "symmetry": "Ag", "area_percent_of_strongest": "<1", "kinetic_energy_and_motion": "Nb 75%, O 25%"}, {"frequency_cm-1": 126, "symmetry": "B2g", "area_percent_of_strongest": "<1", "kinetic_energy_and_motion": "Nb 73%, O 26%"}, {"frequency_cm-1": 145, "symmetry": "B1g", "area_percent_of_strongest": "<1", "kinetic_energy_and_motion": "Nb 69%, O 30%"}, {"frequency_cm-1": 148, "symmetry": "B3g", "area_percent_of_strongest": 7, "kinetic_energy_and_motion": "Nb 83%"}, {"frequency_cm-1": 151, "symmetry": "B2g", "area_percent_of_strongest": 2, "kinetic_energy_and_motion": "Nb 68%, O 26%"}, {"frequency_cm-1": 166, "symmetry": "Ag", "area_percent_of_strongest": 2, "kinetic_energy_and_motion": "Nb 69%, O 21%"}, {"frequency_cm-1": 189, "symmetry": "B1g", "area_percent_of_strongest": 3, "kinetic_energy_and_motion": "Nb 54%, O 41%"}, {"frequency_cm-1": 200, "symmetry": "B3g", "area_percent_of_strongest": "<1", "kinetic_energy_and_motion": "O 89%"}, {"frequency_cm-1": 203, "symmetry": "B1g", "area_percent_of_strongest": "<1", "kinetic_energy_and_motion": "Nb 72%"}, {"frequency_cm-1": 221, "symmetry": "Ag", "area_percent_of_strongest": 14, "kinetic_energy_and_motion": "O 76%, Nb 22%"}, {"frequency_cm-1": 223, "symmetry": "B2g", "area_percent_of_strongest": 4, "kinetic_energy_and_motion": "Nb 69%, O 18%"}, {"frequency_cm-1": 229, "symmetry": "Ag", "area_percent_of_strongest": 30, "kinetic_energy_and_motion": "O 64%, Nb 33%"}, {"frequency_cm-1": 238, "symmetry": "B3g", "area_percent_of_strongest": 3, "kinetic_energy_and_motion": "Nb 53%, O 32%, Mg 15%"}, {"frequency_cm-1": 242, "symmetry": "B1g", "area_percent_of_strongest": 2, "kinetic_energy_and_motion": "Nb 44%, O 42%"}, {"frequency_cm-1": 264, "symmetry": "B3g", "area_percent_of_strongest": 4, "kinetic_energy_and_motion": "Mg 73%, O 27%"}, {"frequency_cm-1": 267, "symmetry": "B1g", "area_percent_of_strongest": "<1", "kinetic_energy_and_motion": "Mg 51%, O 43%"}, {"frequency_cm-1": 268, "symmetry": "B2g", "area_percent_of_strongest": 2, "kinetic_energy_and_motion": "O 83%, Nb 17%"}, {"frequency_cm-1": 278, "symmetry": "B3g", "area_percent_of_strongest": 4, "kinetic_energy_and_motion": "O 97%"}, {"frequency_cm-1": 280, "symmetry": "Ag", "area_percent_of_strongest": 22, "kinetic_energy_and_motion": "Mg 43%, O 33%, Nb 24%"}, {"frequency_cm-1": 282, "symmetry": "B2g", "area_percent_of_strongest": 1, "kinetic_energy_and_motion": "O 62%, Mg 26%"}, {"frequency_cm-1": 297, "symmetry": "Ag", "area_percent_of_strongest": 14, "kinetic_energy_and_motion": "O 85%"}, {"frequency_cm-1": 305, "symmetry": "B2g", "area_percent_of_strongest": "<1", "kinetic_energy_and_motion": "O 66%, Mg 23%"}, {"frequency_cm-1": 309, "symmetry": "B1g", "area_percent_of_strongest": 3, "kinetic_energy_and_motion": "O 87%"}, {"frequency_cm-1": 316, "symmetry": "Ag", "area_percent_of_strongest": 8, "kinetic_energy_and_motion": "O 65%, Mg 18%, Nb 17%"}, {"frequency_cm-1": 325, "symmetry": "B1g", "area_percent_of_strongest": "<1", "kinetic_energy_and_motion": "O 58%, Mg 36%"}, {"frequency_cm-1": 330, "symmetry": "B2g", "area_percent_of_strongest": 5, "kinetic_energy_and_motion": "O 70%, Mg 27%"}, {"frequency_cm-1": 346, "symmetry": "Ag", "area_percent_of_strongest": 15, "kinetic_energy_and_motion": "O 82%, Mg 16%"}, {"frequency_cm-1": 355, "symmetry": "B3g", "area_percent_of_strongest": 2, "kinetic_energy_and_motion": "O 51%, Mg 40%"}, {"frequency_cm-1": 357, "symmetry": "B3g", "area_percent_of_strongest": "<1", "kinetic_energy_and_motion": "O 48%, Mg 30%, Nb 22%"}, {"frequency_cm-1": 385, "symmetry": "B1g", "area_percent_of_strongest": "<1", "kinetic_energy_and_motion": "Mg 54%, O 34%"}, {"frequency_cm-1": 397, "symmetry": "B3g", "area_percent_of_strongest": 4, "kinetic_energy_and_motion": "O 72%, Mg 26%"}, {"frequency_cm-1": 400, "symmetry": "B2g", "area_percent_of_strongest": 2, "kinetic_energy_and_motion": "O 96%"}, {"frequency_cm-1": 408, "symmetry": "B1g", "area_percent_of_strongest": 6, "kinetic_energy_and_motion": "O 82%"}, {"frequency_cm-1": 411, "symmetry": "Ag", "area_percent_of_strongest": 29, "kinetic_energy_and_motion": "O 83%"}, {"frequency_cm-1": 433, "symmetry": "B3g", "area_percent_of_strongest": 1, "kinetic_energy_and_motion": "O 77%, Nb 19%; stretches Nb–O"}, {"frequency_cm-1": 444, "symmetry": "B1g", "area_percent_of_strongest": 2, "kinetic_energy_and_motion": "O 100%"}, {"frequency_cm-1": 455, "symmetry": "B3g", "area_percent_of_strongest": "<1", "kinetic_energy_and_motion": "O 91%"}, {"frequency_cm-1": 463, "symmetry": "B2g", "area_percent_of_strongest": "<1", "kinetic_energy_and_motion": "O 92%; stretches Nb–O"}, {"frequency_cm-1": 484, "symmetry": "Ag", "area_percent_of_strongest": 14, "kinetic_energy_and_motion": "O 98%; stretches Nb–O"}, {"frequency_cm-1": 493, "symmetry": "B2g", "area_percent_of_strongest": 9, "kinetic_energy_and_motion": "O 97%; stretches Nb–O"}, {"frequency_cm-1": 508, "symmetry": "B1g", "area_percent_of_strongest": "<1", "kinetic_energy_and_motion": "O 92%; stretches Nb–O"}, {"frequency_cm-1": 525, "symmetry": "Ag", "area_percent_of_strongest": 79, "kinetic_energy_and_motion": "O 96%; stretches Nb–O"}, {"frequency_cm-1": 564, "symmetry": "B1g", "area_percent_of_strongest": 2, "kinetic_energy_and_motion": "O 94%; stretches Nb–O"}, {"frequency_cm-1": 607, "symmetry": "B3g", "area_percent_of_strongest": 7, "kinetic_energy_and_motion": "O 97%; stretches Nb–O"}, {"frequency_cm-1": 643, "symmetry": "B2g", "area_percent_of_strongest": 1, "kinetic_energy_and_motion": "O 86%; stretches Nb–O"}, {"frequency_cm-1": 656, "symmetry": "Ag", "area_percent_of_strongest": 7, "kinetic_energy_and_motion": "O 85%; stretches Nb–O"}, {"frequency_cm-1": 692, "symmetry": "B1g", "area_percent_of_strongest": "<1", "kinetic_energy_and_motion": "O 90%; stretches Nb–O"}, {"frequency_cm-1": 725, "symmetry": "B3g", "area_percent_of_strongest": "<1", "kinetic_energy_and_motion": "O 88%; stretches Nb–O"}, {"frequency_cm-1": 827, "symmetry": "B2g", "area_percent_of_strongest": 1, "kinetic_energy_and_motion": "O 91%; stretches Nb–O"}, {"frequency_cm-1": 842, "symmetry": "B1g", "area_percent_of_strongest": 1, "kinetic_energy_and_motion": "O 94%; stretches Nb–O"}, {"frequency_cm-1": 848, "symmetry": "B3g", "area_percent_of_strongest": "<1", "kinetic_energy_and_motion": "O 94%; stretches Nb–O"}, {"frequency_cm-1": 904, "symmetry": "Ag", "area_percent_of_strongest": 100, "kinetic_energy_and_motion": "O 88%; stretches Nb–O"}, {"frequency_cm-1": 907, "symmetry": "B2g", "area_percent_of_strongest": 2, "kinetic_energy_and_motion": "O 87%; stretches Nb–O"}], "optical_modes_by_where_symmetry_allows_them": {"Raman": "13Ag + 14B1g + 13B2g + 14B3g", "infrared": "13B1u + 12B2u + 13B3u", "neither Raman nor infrared": "13Au"}, "mean_electronic_permittivity": 4.56}, "structure": {"cell": {"a": 14.218, "b": 5.716, "c": 5.028}, "sites": [["Mg", "4c", 0, 0.1655, 0.25], ["Nb", "8d", 0.1597, 0.3161, 0.748], ["O", "8d", 0.0793, 0.1154, 0.5904], ["O", "8d", 0.0958, 0.3948, 0.0714], ["O", "8d", 0.2444, 0.375, 0.4202]], "relaxed_in": "r²SCAN", "starting_structure": "a measured one from the Crystallography Open Database"}, "ground_state": {"method": "r²SCAN", "program": "dft", "energy_above_hull_meV_per_atom": 0, "magnetic_order": "none"}, "notes_on_the_results": {"notes": ["The line at 525 cm⁻¹ is 79% as strong as the strongest, so the calculation's error could make them change places.", "In the vibration at 904 cm⁻¹, with the largest move of an atom taken as 0.1 Å, the first-order changes of length include −0.01 to +0.12 Å for Nb–O (1.80 to 2.08 Å long, and changing most at 1.80) and −0.07 to −0.02 Å for Mg–O (2.07 to 2.12 Å long, and changing most at 2.12).", "A separate calculation of its harmonic spectrum, by frozen waves, found no imaginary mode at its own wavevectors."]}, "run_times": {"this_property": ["r²SCAN DFPT Γ-point phonons, permittivity and Born charges with their ground state (36 atoms, 24 k-points, further k-points of its own for the field's response): 1.8 min on 16 vCPUs (Intel Xeon).", "r²SCAN DFPT Raman tensors and χ⁽²⁾ with their ground state (36 atoms, 18 k-points, 32-point k-mesh for the density and further k-points of its own for the field's response): 1.7 min on 16 vCPUs (AMD EPYC).", "Together these used 55 vCPU-minutes."]}}